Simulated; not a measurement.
{"formula": "SnSe", "space_group": "Cmcm", "property": "a calculation that gave no result", "of": {"calculation": "band gap's change with temperature"}, "method": {"name": "the non-adiabatic theory of Allen, Heine and Cardona, with r²SCAN's electrons and harmonic phonons from displaced atoms in a supercell", "program": "VASP 6.6.1, and our DFT code for the ground state and the response to a field"}, "notes": ["The remaining notes are on the crystal's structure and ground state.", "A real form can lie above another if it is made at high pressure or temperature. DFT can also misrank two forms, as r²SCAN puts rutile above anatase, and hcp Co above bcc."], "caution": "Some of these results are doubtful; see the notes after them.", "structure": {"cell": {"a": 4.249, "b": 11.787, "c": 4.224}, "sites": [["Sn", "4c", 0, 0.1252, 0.25], ["Se", "4c", 0, 0.3547, 0.25]], "relaxed_in": "r²SCAN+rVV10", "starting_structure": "a calculated one from the Materials Project"}, "ground_state": {"method": "r²SCAN+rVV10", "program": "our DFT code", "energy_above_hull_meV_per_atom": 20, "magnetic_order": "none"}, "notes_on_the_results": {"notes": ["In r²SCAN it has an imaginary phonon, of 7i meV, away from Γ, so there are no harmonic vibrations to average over. So soft a mode depends on the functional and the meshes, and needn't mean that the crystal distorts. That phonon's wave vector is (0, 1, 0), in the reciprocal axes of the cell that is given.", "The vibrations are calculated without rVV10, in the cell that was relaxed with it, so this may come from the calculation and not from the crystal.", "The gap is narrower than any on which the supercell's one wave vector has been tested, so that may screen the vibrations wrongly.", "The remaining notes are on the crystal's structure and ground state.", "The crystal lies 20 meV per atom above another structure of this formula, one from the Materials Project in space group Pnma.", "In r²SCAN+rVV10, a gap as narrow as this crystal's is often half the real one, or less."]}, "run_times": {"this_calculation": ["Our DFT code, r²SCAN single point (4 atoms, 420 k-points): 7 s on 4 vCPUs (AMD EPYC).", "Our DFT code, r²SCAN DFPT permittivity and Born charges with their ground state (4 atoms, 420 k-points, 990-point k-mesh for the density and further k-points of its own for the field's response): 67 s on 16 vCPUs (AMD EPYC).", "The learned potential PET-OMAD, relaxation, and quasi-harmonic phonons in supercells (4-atom unit cell): 99 s on 4 vCPUs (AMD EPYC).", "The learned potential PET-MAD, relaxation, and quasi-harmonic phonons in supercells (4-atom unit cell): 1.9 min on 4 vCPUs (AMD EPYC)."]}}